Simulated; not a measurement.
{"material": "amorphous Ca₀.₈Zr₀.₂O₁.₂ on GaN", "family": "amorphous insulators on GaN and silicon carbide", "design": {"channel": "GaN", "host": "Ca", "guest": "Zr", "share": 0.2, "nitrogen": 0}, "what": "one periodic stack of amorphous Ca₀.₈Zr₀.₂O₁.₂ and GaN(0001), with two interfaces", "formula": "Ca40Ga120Zr10H18N120O69", "method": "Quenched from the melt with the learned potential PET-MAD, and partly relaxed in r²SCAN with the channel's inner planes held. The barriers use this stack's line-up, HSE06 edges for the channel, and dielectric-dependent PBE0 edges for the vibrating glass. The channel is two mirrored halves, whose backs are capped with hydrogen and face each other across a gap.", "check_against_measurements": {"summary": "Barriers for holes were compared with 18 photoemission values from three groups, mostly of simple oxides on GaN. A change of insulator within one group's values was 0.63 eV off, against 1.03 eV for predicting no change, but among the metal oxides alone it was hardly better than predicting no change. Barriers for electrons failed the same check (1.6 eV off, no better than no change), and oxynitrides, the interface's own dipole and the other properties are unchecked.", "properties": {"barrier for holes": {"bar": "missed, with an error in a change of 0.63 eV, where 0.5 was allowed and predicting no change gives 1.03", "least_change_taken_as_resolved": "0.65 eV"}}, "failed": {"barrier for electrons": "an error in a change of 1.63 eV, against a bar of 0.50 and 1.60 for predicting no change"}}, "known_limit": "Against 12 measured cases on GaN and SiC, ten of this method's conduction edges were within about 0.8 eV, as often high as low. MgO's was about 3 eV too low, and that of an oxide of Al and Ti 1.5 eV too high. So a change in the barrier for electrons between insulators was no better than predicting none.", "caveats": ["By our own rule, a cell is partly crystallised if its cations' strongest Bragg peak is over half a perfect crystal's. Glassy ones have 0.15 to 0.4 of it, and some lie between.", "The hybrid's gaps of these glasses can miss those of real films by about 2 eV either way. Silica's is 9.9 eV against a measured 8.9 (Afanas'ev and Stesmans, 2000), and MgO's barriers on GaN are 2.3 eV for holes and 0.1 for electrons, against a measured 1.2 and 2.8 (Supardan and colleagues, 2019)."], "quench_ps": 13.8, "partly_crystallised": false, "strongest_bragg_peak_of_the_cations": 0.346, "barriers_ev": {"electrons": 1.912, "holes": 0.266}, "r2scan_gap_at_one_k_point_ev": 0.966, "largest_force_left_ev_angstrom": 0.07, "structure_from_learned_potential": {"lattice_angstrom": [[9.567, 5.524, 0.0], [-9.567, 5.524, 0.0], [0.0, 0.0, 51.016]], "sites_fractional": [["Ga", 0.9996, 0.5001, 0.5526], ["Ga", 0.1696, 0.8384, 0.5502], ["Ga", 0.0018, 0.0061, 0.5403], ["Ga", 0.1704, 0.3409, 0.5524], ["Ga", 0.3335, 0.6748, 0.552], ["Ga", 0.3393, 0.1711, 0.5511], ["Ga", 0.5054, 0.5077, 0.5525], ["Ga", 0.6715, 0.8338, 0.55], ["Ga", 0.4994, 0.003, 0.5506], ["Ga", 0.6698, 0.3365, 0.5418], ["Ga", 0.8329, 0.6699, 0.5522], ["Ga", 0.8352, 0.1689, 0.5531], ["N", 0.1637, 0.6686, 0.5379], ["N", 0.335, 0.0045, 0.5369], ["N", 0.1727, 0.1736, 0.5378], ["N", 0.3376, 0.506, 0.5389], ["N", 0.5045, 0.8381, 0.5381], ["N", 0.5024, 0.3395, 0.5373], ["N", 0.6692, 0.6673, 0.5372], ["N", 0.8336, 0.0051, 0.5364], ["N", 0.6697, 0.1684, 0.5374], ["N", 0.8365, 0.5062, 0.5375], ["N", 0.9996, 0.8355, 0.5372], ["N", 0.0007, 0.3338, 0.5385], ["Ga", 0.1666, 0.6663, 0.4998], ["Ga", 0.3336, 0.0003, 0.4992], ["Ga", 0.1706, 0.1711, 0.4985], ["Ga", 0.3343, 0.5016, 0.5003], ["Ga", 0.4997, 0.833, 0.4998], ["Ga", 0.4984, 0.3348, 0.4986], ["Ga", 0.6667, 0.6661, 0.4995], ["Ga", 0.8301, 0.0005, 0.4981], ["Ga", 0.667, 0.1643, 0.4986], ["Ga", 0.8368, 0.5034, 0.4987], ["Ga", 0.9999, 0.8306, 0.4984], ["Ga", 0.0001, 0.3334, 0.5003], ["N", 0.0, 0.5, 0.4865], ["N", 0.1667, 0.8333, 0.4865], ["N", 0.0, 0.0, 0.4865], ["N", 0.1667, 0.3333, 0.4865], ["N", 0.3333, 0.6667, 0.4865], ["N", 0.3333, 0.1667, 0.4865], ["N", 0.5, 0.5, 0.4865], ["N", 0.6667, 0.8333, 0.4865], ["N", 0.5, 0.0, 0.4865], ["N", 0.6667, 0.3333, 0.4865], ["N", 0.8333, 0.6667, 0.4865], ["N", 0.8333, 0.1667, 0.4865], ["Ga", 0.0, 0.5, 0.4482], ["Ga", 0.1667, 0.8333, 0.4482], ["Ga", 0.0, 0.0, 0.4482], ["Ga", 0.1667, 0.3333, 0.4482], ["Ga", 0.3333, 0.6667, 0.4482], ["Ga", 0.3333, 0.1667, 0.4482], ["Ga", 0.5, 0.5, 0.4482], ["Ga", 0.6667, 0.8333, 0.4482], ["Ga", 0.5, 0.0, 0.4482], ["Ga", 0.6667, 0.3333, 0.4482], ["Ga", 0.8333, 0.6667, 0.4482], ["Ga", 0.8333, 0.1667, 0.4482], ["N", 0.1667, 0.6667, 0.4356], ["N", 0.3333, 1.0, 0.4356], ["N", 0.1667, 0.1667, 0.4356], ["N", 0.3333, 0.5, 0.4356], ["N", 0.5, 0.8333, 0.4356], ["N", 0.5, 0.3333, 0.4356], ["N", 0.6667, 0.6667, 0.4356], ["N", 0.8333, 1.0, 0.4356], ["N", 0.6667, 0.1667, 0.4356], ["N", 0.8333, 0.5, 0.4356], ["N", 0.0, 0.8333, 0.4356], ["N", 1.0, 0.3333, 0.4356], ["Ga", 0.1667, 0.6667, 0.3973], ["Ga", 0.3333, 1.0, 0.3973], ["Ga", 0.1667, 0.1667, 0.3973], ["Ga", 0.3333, 0.5, 0.3973], ["Ga", 0.5, 0.8333, 0.3973], ["Ga", 0.5, 0.3333, 0.3973], ["Ga", 0.6667, 0.6667, 0.3973], ["Ga", 0.8333, 1.0, 0.3973], ["Ga", 0.6667, 0.1667, 0.3973], ["Ga", 0.8333, 0.5, 0.3973], ["Ga", 0.0, 0.8333, 0.3973], ["Ga", 1.0, 0.3333, 0.3973], ["N", 0.0, 0.5, 0.3847], ["N", 0.1667, 0.8333, 0.3847], ["N", 0.0, 0.0, 0.3847], ["N", 0.1667, 0.3333, 0.3847], ["N", 0.3333, 0.6667, 0.3847], ["N", 0.3333, 0.1667, 0.3847], ["N", 0.5, 0.5, 0.3847], ["N", 0.6667, 0.8333, 0.3847], ["N", 0.5, 0.0, 0.3847], ["N", 0.6667, 0.3333, 0.3847], ["N", 0.8333, 0.6667, 0.3847], ["N", 0.8333, 0.1667, 0.3847], ["Ga", 0.0, 0.5, 0.3463], ["Ga", 0.1667, 0.8333, 0.3463], ["Ga", 0.0, 0.0, 0.3463], ["Ga", 0.1667, 0.3333, 0.3463], ["Ga", 0.3333, 0.6667, 0.3463], ["Ga", 0.3333, 0.1667, 0.3463], ["Ga", 0.5, 0.5, 0.3463], ["Ga", 0.6667, 0.8333, 0.3463], ["Ga", 0.5, 0.0, 0.3463], ["Ga", 0.6667, 0.3333, 0.3463], ["Ga", 0.8333, 0.6667, 0.3463], ["Ga", 0.8333, 0.1667, 0.3463], ["N", 0.1667, 0.6667, 0.3338], ["N", 0.3333, 1.0, 0.3338], ["N", 0.1667, 0.1667, 0.3338], ["N", 0.3333, 0.5, 0.3338], ["N", 0.5, 0.8333, 0.3338], ["N", 0.5, 0.3333, 0.3338], ["N", 0.6667, 0.6667, 0.3338], ["N", 0.8333, 1.0, 0.3338], ["N", 0.6667, 0.1667, 0.3338], ["N", 0.8333, 0.5, 0.3338], ["N", 0.0, 0.8333, 0.3338], ["N", 1.0, 0.3333, 0.3338], ["H", 0.3333, 1.0, 0.3138], ["H", 0.1667, 0.1667, 0.3138], ["H", 0.3333, 0.5, 0.3138], ["H", 0.5, 0.8333, 0.3138], ["H", 0.6667, 0.6667, 0.3138], ["H", 0.6667, 0.1667, 0.3138], ["H", 0.8333, 0.5, 0.3138], ["H", 0.0, 0.8333, 0.3138], ["H", 1.0, 0.3333, 0.3138], ["Ga", 0.9996, 0.5053, 0.9997], ["Ga", 0.1672, 0.8318, 0.9986], ["Ga", 0.995, 0.9939, 0.9978], ["Ga", 0.1625, 0.3286, 0.9974], ["Ga", 0.3284, 0.656, 0.9996], ["Ga", 0.3351, 0.1678, 0.9974], ["Ga", 0.5019, 0.4942, 0.9977], ["Ga", 0.6661, 0.8298, 0.0079], ["Ga", 0.4943, 0.9959, 0.0078], ["Ga", 0.6758, 0.3286, 0.9988], ["Ga", 0.835, 0.6615, 0.9983], ["Ga", 0.8318, 0.1683, 0.0063], ["N", 0.1696, 0.6673, 0.0131], ["N", 0.3307, 0.9997, 0.013], ["N", 0.1629, 0.1621, 0.0111], ["N", 0.3323, 0.4922, 0.0118], ["N", 0.4966, 0.8281, 0.0124], ["N", 0.5058, 0.3294, 0.0114], ["N", 0.6664, 0.6639, 0.0127], ["N", 0.8315, 0.0001, 0.0135], ["N", 0.6625, 0.1591, 0.0147], ["N", 0.8331, 0.4978, 0.0134], ["N", 0.0002, 0.8313, 0.0116], ["N", 0.9986, 0.3344, 0.0123], ["Ga", 0.1668, 0.6672, 0.0507], ["Ga", 0.3296, 0.0004, 0.0515], ["Ga", 0.1666, 0.1665, 0.0496], ["Ga", 0.3334, 0.498, 0.05], ["Ga", 0.4976, 0.8307, 0.0526], ["Ga", 0.5005, 0.3324, 0.0497], ["Ga", 0.6666, 0.6625, 0.0514], ["Ga", 0.8359, 0.0008, 0.0525], ["Ga", 0.6667, 0.1684, 0.053], ["Ga", 0.8336, 0.5, 0.0508], ["Ga", 0.9999, 0.8327, 0.05], ["Ga", 0.003, 0.3364, 0.0512], ["N", 0.0, 0.5, 0.0635], ["N", 0.1667, 0.8333, 0.0635], ["N", 0.0, 0.0, 0.0635], ["N", 0.1667, 0.3333, 0.0635], ["N", 0.3333, 0.6667, 0.0635], ["N", 0.3333, 0.1667, 0.0635], ["N", 0.5, 0.5, 0.0635], ["N", 0.6667, 0.8333, 0.0635], ["N", 0.5, 0.0, 0.0635], ["N", 0.6667, 0.3333, 0.0635], ["N", 0.8333, 0.6667, 0.0635], ["N", 0.8333, 0.1667, 0.0635], ["Ga", 0.0, 0.5, 0.1018], ["Ga", 0.1667, 0.8333, 0.1018], ["Ga", 0.0, 0.0, 0.1018], ["Ga", 0.1667, 0.3333, 0.1018], ["Ga", 0.3333, 0.6667, 0.1018], ["Ga", 0.3333, 0.1667, 0.1018], ["Ga", 0.5, 0.5, 0.1018], ["Ga", 0.6667, 0.8333, 0.1018], ["Ga", 0.5, 0.0, 0.1018], ["Ga", 0.6667, 0.3333, 0.1018], ["Ga", 0.8333, 0.6667, 0.1018], ["Ga", 0.8333, 0.1667, 0.1018], ["N", 0.1667, 0.6667, 0.1144], ["N", 0.3333, 1.0, 0.1144], ["N", 0.1667, 0.1667, 0.1144], ["N", 0.3333, 0.5, 0.1144], ["N", 0.5, 0.8333, 0.1144], ["N", 0.5, 0.3333, 0.1144], ["N", 0.6667, 0.6667, 0.1144], ["N", 0.8333, 1.0, 0.1144], ["N", 0.6667, 0.1667, 0.1144], ["N", 0.8333, 0.5, 0.1144], ["N", 0.0, 0.8333, 0.1144], ["N", 1.0, 0.3333, 0.1144], ["Ga", 0.1667, 0.6667, 0.1527], ["Ga", 0.3333, 1.0, 0.1527], ["Ga", 0.1667, 0.1667, 0.1527], ["Ga", 0.3333, 0.5, 0.1527], ["Ga", 0.5, 0.8333, 0.1527], ["Ga", 0.5, 0.3333, 0.1527], ["Ga", 0.6667, 0.6667, 0.1527], ["Ga", 0.8333, 1.0, 0.1527], ["Ga", 0.6667, 0.1667, 0.1527], ["Ga", 0.8333, 0.5, 0.1527], ["Ga", 0.0, 0.8333, 0.1527], ["Ga", 1.0, 0.3333, 0.1527], ["N", 0.0, 0.5, 0.1653], ["N", 0.1667, 0.8333, 0.1653], ["N", 0.0, 0.0, 0.1653], ["N", 0.1667, 0.3333, 0.1653], ["N", 0.3333, 0.6667, 0.1653], ["N", 0.3333, 0.1667, 0.1653], ["N", 0.5, 0.5, 0.1653], ["N", 0.6667, 0.8333, 0.1653], ["N", 0.5, 0.0, 0.1653], ["N", 0.6667, 0.3333, 0.1653], ["N", 0.8333, 0.6667, 0.1653], ["N", 0.8333, 0.1667, 0.1653], ["Ga", 0.0, 0.5, 0.2036], ["Ga", 0.1667, 0.8333, 0.2036], ["Ga", 0.0, 0.0, 0.2036], ["Ga", 0.1667, 0.3333, 0.2036], ["Ga", 0.3333, 0.6667, 0.2036], ["Ga", 0.3333, 0.1667, 0.2036], ["Ga", 0.5, 0.5, 0.2036], ["Ga", 0.6667, 0.8333, 0.2036], ["Ga", 0.5, 0.0, 0.2036], ["Ga", 0.6667, 0.3333, 0.2036], ["Ga", 0.8333, 0.6667, 0.2036], ["Ga", 0.8333, 0.1667, 0.2036], ["N", 0.1667, 0.6667, 0.2162], ["N", 0.3333, 1.0, 0.2162], ["N", 0.1667, 0.1667, 0.2162], ["N", 0.3333, 0.5, 0.2162], ["N", 0.5, 0.8333, 0.2162], ["N", 0.5, 0.3333, 0.2162], ["N", 0.6667, 0.6667, 0.2162], ["N", 0.8333, 1.0, 0.2162], ["N", 0.6667, 0.1667, 0.2162], ["N", 0.8333, 0.5, 0.2162], ["N", 0.0, 0.8333, 0.2162], ["N", 1.0, 0.3333, 0.2162], ["H", 0.3333, 1.0, 0.2362], ["H", 0.1667, 0.1667, 0.2362], ["H", 0.3333, 0.5, 0.2362], ["H", 0.5, 0.8333, 0.2362], ["H", 0.6667, 0.6667, 0.2362], ["H", 0.6667, 0.1667, 0.2362], ["H", 0.8333, 0.5, 0.2362], ["H", 0.0, 0.8333, 0.2362], ["H", 1.0, 0.3333, 0.2362], ["O", 0.0851, 0.3064, 0.7031], ["Ca", 0.0665, 0.3025, 0.8805], ["Ca", 0.5135, 0.14, 0.8276], ["O", 0.3683, 0.1944, 0.5862], ["O", 0.6712, 0.5286, 0.6353], ["O", 0.312, 0.5798, 0.6882], ["O", 0.07, 0.8983, 0.8047], ["O", 0.3409, 0.4125, 0.6483], ["O", 0.3849, 0.2754, 0.8031], ["O", 0.2539, 0.3943, 0.8503], ["O", 0.7633, 0.5683, 0.8043], ["Ca", 0.8644, 0.1385, 0.7939], ["O", 0.7142, 0.342, 0.8571], ["Ca", 0.3786, 0.7355, 0.6558], ["O", 0.3814, 0.5835, 0.8013], ["O", 0.3155, 0.7006, 0.8453], ["O", 0.5056, 0.199, 0.9061], ["O", 0.1593, 0.5243, 0.6385], ["O", 0.3761, 0.9483, 0.8037], ["Ca", 0.6669, 0.4354, 0.9431], ["Ca", 0.1334, 0.6718, 0.6091], ["O", 0.7042, 0.2287, 0.7976], ["O", 0.0013, 0.7644, 0.8617], ["O", 0.976, 0.484, 0.5875], ["Ca", 0.1894, 0.8224, 0.8328], ["Ca", 0.4758, 0.7413, 0.7135], ["O", 0.4941, 0.0174, 0.586], ["Ca", 0.0511, 0.8957, 0.719], ["O", 0.4925, 0.8195, 0.7559], ["Ca", 0.5938, 0.0617, 0.7605], ["O", 0.9409, 0.9775, 0.9638], ["O", 0.134, 0.5207, 0.914], ["O", 0.06, 0.2214, 0.6453], ["Ca", 0.3665, 0.2154, 0.7202], ["O", 0.5233, 0.5022, 0.7579], ["O", 0.8462, 0.6874, 0.5878], ["Ca", 0.5391, 0.5013, 0.6705], ["Ca", 0.9454, 0.3385, 0.9428], ["O", 0.3387, 0.6552, 0.9638], ["O", 0.5565, 0.7364, 0.6328], ["O", 0.5215, 0.6452, 0.9101], ["Zr", 0.1799, 0.4084, 0.6673], ["O", 0.5535, 0.3723, 0.7015], ["O", 0.021, 0.4435, 0.8515], ["Ca", 0.3399, 0.668, 0.8881], ["O", 0.6415, 0.696, 0.851], ["O", 0.8362, 0.83, 0.9009], ["O", 0.6364, 0.6933, 0.6983], ["O", 0.328, 0.1547, 0.9624], ["Ca", 0.6882, 0.5667, 0.7242], ["O", 0.7598, 0.5435, 0.9052], ["Ca", 0.359, 0.5463, 0.6091], ["Zr", 0.0203, 0.9258, 0.8831], ["Ca", 0.0629, 0.0324, 0.6623], ["Ca", 0.4811, 0.4797, 0.8323], ["O", 0.7056, 0.8356, 0.5848], ["O", 0.7316, 0.8993, 0.8058], ["Zr", 0.3606, 0.2374, 0.8868], ["Ca", 0.3232, 0.7465, 0.7848], ["O", 0.5064, 0.4259, 0.8742], ["O", 0.8492, 0.2702, 0.9017], ["Ca", 0.2991, 0.3831, 0.7751], ["Ca", 0.6302, 0.9533, 0.6066], ["Ca", 0.5653, 0.8489, 0.8369], ["Zr", 0.6529, 0.6246, 0.8872], ["Zr", 0.1854, 0.4998, 0.8268], ["O", 0.169, 0.0266, 0.626], ["O", 0.1649, 0.8657, 0.5854], ["O", 0.1783, 0.3412, 0.588], ["O", 0.3131, 0.872, 0.637], ["O", 0.024, 0.5326, 0.9647], ["O", 0.5314, 0.9094, 0.6821], ["O", 0.2049, 0.8406, 0.9637], ["O", 0.8549, 0.856, 0.6365], ["O", 0.014, 0.0726, 0.8623], ["Ca", 0.8456, 0.7937, 0.8254], ["O", 0.5147, 0.4935, 0.9627], ["Ca", 0.7211, 0.8726, 0.6723], ["Zr", 0.9902, 0.1475, 0.7263], ["O", 0.9273, 0.9888, 0.7012], ["Ca", 0.9923, 0.9133, 0.5998], ["Ca", 0.2513, 0.2461, 0.6182], ["O", 0.2412, 0.2965, 0.9078], ["Ca", 0.9929, 0.3184, 0.6107], ["O", 0.9168, 0.7021, 0.7403], ["Ca", 0.8498, 0.4277, 0.8208], ["Ca", 0.9638, 0.6906, 0.7809], ["Ca", 0.3451, 0.4787, 0.9382], ["Ca", 0.3471, 0.0107, 0.9328], ["O", 0.3128, 0.1206, 0.8549], ["O", 0.5285, 0.5152, 0.5886], ["O", 0.1333, 0.3197, 0.9621], ["Ca", 0.4223, 0.0418, 0.6712], ["O", 0.1462, 0.136, 0.7462], ["Zr", 0.6654, 0.2011, 0.8836], ["O", 0.457, 0.1547, 0.7543], ["Zr", 0.1973, 0.6764, 0.943], ["Zr", 0.7001, 0.6917, 0.6149], ["Ca", 0.1399, 0.1362, 0.9424], ["Ca", 0.5896, 0.3537, 0.6078], ["Ca", 0.2711, 0.0573, 0.7809], ["O", 0.4745, 0.1721, 0.6342], ["O", 0.1, 0.6109, 0.8032], ["Ca", 0.1722, 0.1757, 0.8293], ["O", 0.2334, 0.0283, 0.693], ["O", 0.1826, 0.0237, 0.9078], ["Ca", 0.597, 0.7162, 0.7765], ["O", 0.8141, 0.6414, 0.9639], ["O", 0.5904, 0.0398, 0.8598], ["O", 0.731, 0.2981, 0.9667], ["O", 0.3224, 0.6911, 0.587], ["O", 0.8391, 0.1277, 0.7505], ["Ca", 0.7762, 0.7868, 0.9427], ["Zr", 0.3389, 0.0154, 0.6104], ["Ca", 0.5874, 0.3605, 0.7777], ["O", 0.8187, 0.1433, 0.5882], ["O", 0.0989, 0.3105, 0.8033], ["O", 0.3166, 0.8108, 0.9154], ["Ca", 0.9301, 0.5283, 0.8827]]}, "structure_after_r2scan": {"lattice_angstrom": [[9.567, 5.524, 0.0], [-9.567, 5.524, 0.0], [0.0, 0.0, 51.016]], "sites_fractional": [["Ga", 0.999, 0.4995, 0.5523], ["Ga", 0.1693, 0.8371, 0.55], ["Ga", 0.0006, 0.005, 0.5408], ["Ga", 0.1685, 0.34, 0.5518], ["Ga", 0.3325, 0.6725, 0.5515], ["Ga", 0.3389, 0.1699, 0.5512], ["Ga", 0.5046, 0.5066, 0.5524], ["Ga", 0.6698, 0.8327, 0.5502], ["Ga", 0.498, 0.0004, 0.5503], ["Ga", 0.669, 0.3354, 0.5425], ["Ga", 0.831, 0.6683, 0.5525], ["Ga", 0.8339, 0.1681, 0.5528], ["N", 0.1634, 0.6679, 0.5376], ["N", 0.3343, 0.0038, 0.5368], ["N", 0.1719, 0.1723, 0.5379], ["N", 0.3368, 0.5044, 0.5385], ["N", 0.5034, 0.8363, 0.5378], ["N", 0.5017, 0.3382, 0.5374], ["N", 0.6686, 0.667, 0.5372], ["N", 0.8328, 0.004, 0.5365], ["N", 0.6681, 0.1672, 0.5373], ["N", 0.8352, 0.5053, 0.5376], ["N", 0.9987, 0.8345, 0.5374], ["N", 0.9993, 0.3332, 0.5382], ["Ga", 0.1666, 0.6662, 0.4998], ["Ga", 0.3336, 0.0003, 0.4993], ["Ga", 0.1704, 0.1709, 0.4988], ["Ga", 0.3343, 0.5015, 0.5003], ["Ga", 0.4997, 0.8328, 0.4998], ["Ga", 0.4986, 0.3348, 0.4989], ["Ga", 0.6667, 0.6662, 0.4997], ["Ga", 0.8301, 0.0004, 0.4984], ["Ga", 0.6669, 0.1644, 0.4988], ["Ga", 0.8365, 0.5032, 0.499], ["Ga", 0.9997, 0.8305, 0.4987], ["Ga", 0.9999, 0.3334, 0.5002], ["N", 0.0, 0.5, 0.4865], ["N", 0.1667, 0.8333, 0.4865], ["N", 0.0, 0.0, 0.4865], ["N", 0.1667, 0.3333, 0.4865], ["N", 0.3333, 0.6667, 0.4865], ["N", 0.3333, 0.1667, 0.4865], ["N", 0.5, 0.5, 0.4865], ["N", 0.6667, 0.8333, 0.4865], ["N", 0.5, 0.0, 0.4865], ["N", 0.6667, 0.3333, 0.4865], ["N", 0.8333, 0.6667, 0.4865], ["N", 0.8333, 0.1667, 0.4865], ["Ga", 0.0, 0.5, 0.4482], ["Ga", 0.1667, 0.8333, 0.4482], ["Ga", 0.0, 0.0, 0.4482], ["Ga", 0.1667, 0.3333, 0.4482], ["Ga", 0.3333, 0.6667, 0.4482], ["Ga", 0.3333, 0.1667, 0.4482], ["Ga", 0.5, 0.5, 0.4482], ["Ga", 0.6667, 0.8333, 0.4482], ["Ga", 0.5, 0.0, 0.4482], ["Ga", 0.6667, 0.3333, 0.4482], ["Ga", 0.8333, 0.6667, 0.4482], ["Ga", 0.8333, 0.1667, 0.4482], ["N", 0.1667, 0.6667, 0.4356], ["N", 0.3333, 1.0, 0.4356], ["N", 0.1667, 0.1667, 0.4356], ["N", 0.3333, 0.5, 0.4356], ["N", 0.5, 0.8333, 0.4356], ["N", 0.5, 0.3333, 0.4356], ["N", 0.6667, 0.6667, 0.4356], ["N", 0.8333, 1.0, 0.4356], ["N", 0.6667, 0.1667, 0.4356], ["N", 0.8333, 0.5, 0.4356], ["N", 0.0, 0.8333, 0.4356], ["N", 1.0, 0.3333, 0.4356], ["Ga", 0.1667, 0.6667, 0.3973], ["Ga", 0.3333, 1.0, 0.3973], ["Ga", 0.1667, 0.1667, 0.3973], ["Ga", 0.3333, 0.5, 0.3973], ["Ga", 0.5, 0.8333, 0.3973], ["Ga", 0.5, 0.3333, 0.3973], ["Ga", 0.6667, 0.6667, 0.3973], ["Ga", 0.8333, 1.0, 0.3973], ["Ga", 0.6667, 0.1667, 0.3973], ["Ga", 0.8333, 0.5, 0.3973], ["Ga", 0.0, 0.8333, 0.3973], ["Ga", 1.0, 0.3333, 0.3973], ["N", 0.0, 0.5, 0.3847], ["N", 0.1667, 0.8333, 0.3847], ["N", 0.0, 0.0, 0.3847], ["N", 0.1667, 0.3333, 0.3847], ["N", 0.3333, 0.6667, 0.3847], ["N", 0.3333, 0.1667, 0.3847], ["N", 0.5, 0.5, 0.3847], ["N", 0.6667, 0.8333, 0.3847], ["N", 0.5, 0.0, 0.3847], ["N", 0.6667, 0.3333, 0.3847], ["N", 0.8333, 0.6667, 0.3847], ["N", 0.8333, 0.1667, 0.3847], ["Ga", 0.0, 0.5, 0.3463], ["Ga", 0.1667, 0.8333, 0.3463], ["Ga", 0.0, 0.0, 0.3463], ["Ga", 0.1667, 0.3333, 0.3463], ["Ga", 0.3333, 0.6667, 0.3463], ["Ga", 0.3333, 0.1667, 0.3463], ["Ga", 0.5, 0.5, 0.3463], ["Ga", 0.6667, 0.8333, 0.3463], ["Ga", 0.5, 0.0, 0.3463], ["Ga", 0.6667, 0.3333, 0.3463], ["Ga", 0.8333, 0.6667, 0.3463], ["Ga", 0.8333, 0.1667, 0.3463], ["N", 0.1667, 0.6667, 0.3338], ["N", 0.3333, 1.0, 0.3338], ["N", 0.1667, 0.1667, 0.3338], ["N", 0.3333, 0.5, 0.3338], ["N", 0.5, 0.8333, 0.3338], ["N", 0.5, 0.3333, 0.3338], ["N", 0.6667, 0.6667, 0.3338], ["N", 0.8333, 1.0, 0.3338], ["N", 0.6667, 0.1667, 0.3338], ["N", 0.8333, 0.5, 0.3338], ["N", 0.0, 0.8333, 0.3338], ["N", 1.0, 0.3333, 0.3338], ["H", 0.3333, 1.0, 0.3138], ["H", 0.1667, 0.1667, 0.3138], ["H", 0.3333, 0.5, 0.3138], ["H", 0.5, 0.8333, 0.3138], ["H", 0.6667, 0.6667, 0.3138], ["H", 0.6667, 0.1667, 0.3138], ["H", 0.8333, 0.5, 0.3138], ["H", 0.0, 0.8333, 0.3138], ["H", 1.0, 0.3333, 0.3138], ["Ga", 0.999, 0.506, 0.9994], ["Ga", 0.1636, 0.831, 0.9977], ["Ga", 0.9987, 0.9954, 0.998], ["Ga", 0.1626, 0.3306, 0.9974], ["Ga", 0.3298, 0.6585, 0.9995], ["Ga", 0.3361, 0.1681, 0.997], ["Ga", 0.4987, 0.4925, 0.9971], ["Ga", 0.6678, 0.8294, 0.0059], ["Ga", 0.4955, 0.997, 0.0069], ["Ga", 0.6756, 0.3299, 0.998], ["Ga", 0.8308, 0.6603, 0.9988], ["Ga", 0.8326, 0.1679, 0.006], ["N", 0.1698, 0.6688, 0.0127], ["N", 0.3297, 0.9974, 0.0123], ["N", 0.1654, 0.1649, 0.0113], ["N", 0.3318, 0.4943, 0.0118], ["N", 0.4991, 0.8298, 0.0122], ["N", 0.5058, 0.3293, 0.0114], ["N", 0.6628, 0.662, 0.0127], ["N", 0.8324, 0.9997, 0.013], ["N", 0.6635, 0.1604, 0.0143], ["N", 0.8329, 0.4973, 0.0134], ["N", 0.9983, 0.83, 0.012], ["N", 0.9984, 0.3354, 0.0124], ["Ga", 0.1667, 0.6675, 0.0504], ["Ga", 0.3294, 0.9999, 0.0509], ["Ga", 0.1671, 0.1671, 0.0495], ["Ga", 0.3333, 0.4982, 0.0499], ["Ga", 0.4983, 0.8309, 0.052], ["Ga", 0.5007, 0.3326, 0.0495], ["Ga", 0.666, 0.6628, 0.051], ["Ga", 0.8354, 0.0002, 0.052], ["Ga", 0.6666, 0.1685, 0.0525], ["Ga", 0.8335, 0.4998, 0.0507], ["Ga", 0.9998, 0.8324, 0.0499], ["Ga", 0.0029, 0.3366, 0.051], ["N", 0.0, 0.5, 0.0635], ["N", 0.1667, 0.8333, 0.0635], ["N", 0.0, 0.0, 0.0635], ["N", 0.1667, 0.3333, 0.0635], ["N", 0.3333, 0.6667, 0.0635], ["N", 0.3333, 0.1667, 0.0635], ["N", 0.5, 0.5, 0.0635], ["N", 0.6667, 0.8333, 0.0635], ["N", 0.5, 0.0, 0.0635], ["N", 0.6667, 0.3333, 0.0635], ["N", 0.8333, 0.6667, 0.0635], ["N", 0.8333, 0.1667, 0.0635], ["Ga", 0.0, 0.5, 0.1018], ["Ga", 0.1667, 0.8333, 0.1018], ["Ga", 0.0, 0.0, 0.1018], ["Ga", 0.1667, 0.3333, 0.1018], ["Ga", 0.3333, 0.6667, 0.1018], ["Ga", 0.3333, 0.1667, 0.1018], ["Ga", 0.5, 0.5, 0.1018], ["Ga", 0.6667, 0.8333, 0.1018], ["Ga", 0.5, 0.0, 0.1018], ["Ga", 0.6667, 0.3333, 0.1018], ["Ga", 0.8333, 0.6667, 0.1018], ["Ga", 0.8333, 0.1667, 0.1018], ["N", 0.1667, 0.6667, 0.1144], ["N", 0.3333, 1.0, 0.1144], ["N", 0.1667, 0.1667, 0.1144], ["N", 0.3333, 0.5, 0.1144], ["N", 0.5, 0.8333, 0.1144], ["N", 0.5, 0.3333, 0.1144], ["N", 0.6667, 0.6667, 0.1144], ["N", 0.8333, 1.0, 0.1144], ["N", 0.6667, 0.1667, 0.1144], ["N", 0.8333, 0.5, 0.1144], ["N", 0.0, 0.8333, 0.1144], ["N", 1.0, 0.3333, 0.1144], ["Ga", 0.1667, 0.6667, 0.1527], ["Ga", 0.3333, 1.0, 0.1527], ["Ga", 0.1667, 0.1667, 0.1527], ["Ga", 0.3333, 0.5, 0.1527], ["Ga", 0.5, 0.8333, 0.1527], ["Ga", 0.5, 0.3333, 0.1527], ["Ga", 0.6667, 0.6667, 0.1527], ["Ga", 0.8333, 1.0, 0.1527], ["Ga", 0.6667, 0.1667, 0.1527], ["Ga", 0.8333, 0.5, 0.1527], ["Ga", 0.0, 0.8333, 0.1527], ["Ga", 1.0, 0.3333, 0.1527], ["N", 0.0, 0.5, 0.1653], ["N", 0.1667, 0.8333, 0.1653], ["N", 0.0, 0.0, 0.1653], ["N", 0.1667, 0.3333, 0.1653], ["N", 0.3333, 0.6667, 0.1653], ["N", 0.3333, 0.1667, 0.1653], ["N", 0.5, 0.5, 0.1653], ["N", 0.6667, 0.8333, 0.1653], ["N", 0.5, 0.0, 0.1653], ["N", 0.6667, 0.3333, 0.1653], ["N", 0.8333, 0.6667, 0.1653], ["N", 0.8333, 0.1667, 0.1653], ["Ga", 0.0, 0.5, 0.2036], ["Ga", 0.1667, 0.8333, 0.2036], ["Ga", 0.0, 0.0, 0.2036], ["Ga", 0.1667, 0.3333, 0.2036], ["Ga", 0.3333, 0.6667, 0.2036], ["Ga", 0.3333, 0.1667, 0.2036], ["Ga", 0.5, 0.5, 0.2036], ["Ga", 0.6667, 0.8333, 0.2036], ["Ga", 0.5, 0.0, 0.2036], ["Ga", 0.6667, 0.3333, 0.2036], ["Ga", 0.8333, 0.6667, 0.2036], ["Ga", 0.8333, 0.1667, 0.2036], ["N", 0.1667, 0.6667, 0.2162], ["N", 0.3333, 1.0, 0.2162], ["N", 0.1667, 0.1667, 0.2162], ["N", 0.3333, 0.5, 0.2162], ["N", 0.5, 0.8333, 0.2162], ["N", 0.5, 0.3333, 0.2162], ["N", 0.6667, 0.6667, 0.2162], ["N", 0.8333, 1.0, 0.2162], ["N", 0.6667, 0.1667, 0.2162], ["N", 0.8333, 0.5, 0.2162], ["N", 0.0, 0.8333, 0.2162], ["N", 1.0, 0.3333, 0.2162], ["H", 0.3333, 1.0, 0.2362], ["H", 0.1667, 0.1667, 0.2362], ["H", 0.3333, 0.5, 0.2362], ["H", 0.5, 0.8333, 0.2362], ["H", 0.6667, 0.6667, 0.2362], ["H", 0.6667, 0.1667, 0.2362], ["H", 0.8333, 0.5, 0.2362], ["H", 0.0, 0.8333, 0.2362], ["H", 1.0, 0.3333, 0.2362], ["O", 0.073, 0.315, 0.7014], ["Ca", 0.0692, 0.32, 0.8807], ["Ca", 0.5151, 0.1543, 0.8271], ["O", 0.3654, 0.1901, 0.5864], ["O", 0.6605, 0.5323, 0.6367], ["O", 0.3308, 0.5665, 0.6862], ["O", 0.0691, 0.9034, 0.8027], ["O", 0.3359, 0.3991, 0.6459], ["O", 0.3882, 0.2889, 0.8031], ["O", 0.263, 0.4133, 0.8509], ["O", 0.7647, 0.5774, 0.8043], ["Ca", 0.8662, 0.1488, 0.7937], ["O", 0.721, 0.3548, 0.8575], ["Ca", 0.3765, 0.7317, 0.656], ["O", 0.3831, 0.5938, 0.8009], ["O", 0.3201, 0.7185, 0.843], ["O", 0.5025, 0.2111, 0.9051], ["O", 0.1609, 0.5223, 0.6384], ["O", 0.3775, 0.9643, 0.8036], ["Ca", 0.6557, 0.4393, 0.9424], ["Ca", 0.1371, 0.6703, 0.6091], ["O", 0.7065, 0.2399, 0.7975], ["O", 0.993, 0.7801, 0.8598], ["O", 0.9768, 0.4849, 0.5871], ["Ca", 0.1866, 0.8332, 0.832], ["Ca", 0.471, 0.7401, 0.7141], ["O", 0.4901, 0.0079, 0.5855], ["Ca", 0.0507, 0.9073, 0.7205], ["O", 0.4895, 0.8301, 0.7555], ["Ca", 0.5949, 0.0723, 0.7608], ["O", 0.9596, 0.9804, 0.9638], ["O", 0.1414, 0.5168, 0.9156], ["O", 0.0547, 0.2161, 0.6445], ["Ca", 0.3679, 0.2215, 0.7197], ["O", 0.5259, 0.5156, 0.7577], ["O", 0.8406, 0.6842, 0.588], ["Ca", 0.5237, 0.5155, 0.6717], ["Ca", 0.9385, 0.3395, 0.9425], ["O", 0.3415, 0.667, 0.9638], ["O", 0.5516, 0.7355, 0.6326], ["O", 0.494, 0.6432, 0.906], ["Zr", 0.1782, 0.4013, 0.6661], ["O", 0.5465, 0.3853, 0.7011], ["O", 0.0318, 0.4682, 0.8524], ["Ca", 0.3244, 0.671, 0.8858], ["O", 0.6478, 0.7181, 0.8513], ["O", 0.8317, 0.8499, 0.8992], ["O", 0.6403, 0.7081, 0.6994], ["O", 0.3271, 0.1472, 0.9623], ["Ca", 0.6904, 0.5749, 0.7235], ["O", 0.7703, 0.5771, 0.9073], ["Ca", 0.3573, 0.542, 0.609], ["Zr", 0.0128, 0.9441, 0.8807], ["Ca", 0.0616, 0.0273, 0.6625], ["Ca", 0.492, 0.5042, 0.831], ["O", 0.7021, 0.8368, 0.5849], ["O", 0.7302, 0.9106, 0.8047], ["Zr", 0.3791, 0.2719, 0.8846], ["Ca", 0.3285, 0.7608, 0.7859], ["O", 0.5288, 0.4506, 0.872], ["O", 0.8483, 0.2827, 0.9014], ["Ca", 0.3034, 0.3963, 0.7744], ["Ca", 0.6314, 0.9573, 0.6074], ["Ca", 0.5687, 0.8645, 0.8368], ["Zr", 0.6554, 0.6554, 0.8883], ["Zr", 0.1898, 0.5144, 0.8261], ["O", 0.1707, 0.0217, 0.6264], ["O", 0.1649, 0.8617, 0.5852], ["O", 0.1713, 0.3396, 0.5872], ["O", 0.3079, 0.8629, 0.6362], ["O", 0.0199, 0.5332, 0.9644], ["O", 0.5236, 0.9052, 0.6823], ["O", 0.173, 0.8314, 0.9618], ["O", 0.8533, 0.8573, 0.6365], ["O", 0.0161, 0.1007, 0.8616], ["Ca", 0.8459, 0.8028, 0.8237], ["O", 0.491, 0.4726, 0.9624], ["Ca", 0.7236, 0.8843, 0.6738], ["Zr", 0.9896, 0.16, 0.7259], ["O", 0.9292, 0.9997, 0.7012], ["Ca", 0.9933, 0.9045, 0.6006], ["Ca", 0.2355, 0.2359, 0.6167], ["O", 0.2473, 0.2976, 0.9075], ["Ca", 0.987, 0.3183, 0.6107], ["O", 0.9147, 0.7112, 0.74], ["Ca", 0.8538, 0.4377, 0.8202], ["Ca", 0.9653, 0.6959, 0.7799], ["Ca", 0.3406, 0.4881, 0.9368], ["Ca", 0.3289, 0.0092, 0.9302], ["O", 0.3087, 0.1327, 0.8562], ["O", 0.5262, 0.5142, 0.5882], ["O", 0.1297, 0.3247, 0.9625], ["Ca", 0.4156, 0.034, 0.6712], ["O", 0.1496, 0.1549, 0.7452], ["Zr", 0.665, 0.2102, 0.8836], ["O", 0.4601, 0.167, 0.7542], ["Zr", 0.1941, 0.6747, 0.9429], ["Zr", 0.6973, 0.6942, 0.6157], ["Ca", 0.1465, 0.1497, 0.943], ["Ca", 0.5787, 0.3548, 0.6108], ["Ca", 0.2737, 0.0703, 0.7808], ["O", 0.4852, 0.159, 0.6337], ["O", 0.1018, 0.6194, 0.8027], ["Ca", 0.1793, 0.1996, 0.8295], ["O", 0.2308, 0.0292, 0.6929], ["O", 0.1273, 0.9836, 0.9128], ["Ca", 0.5993, 0.7308, 0.7751], ["O", 0.8024, 0.6328, 0.9648], ["O", 0.5904, 0.0526, 0.8595], ["O", 0.7245, 0.3002, 0.9655], ["O", 0.3187, 0.6837, 0.5863], ["O", 0.8396, 0.138, 0.7504], ["Ca", 0.9207, 0.8007, 0.9376], ["Zr", 0.3403, 0.0114, 0.6103], ["Ca", 0.5898, 0.3737, 0.7774], ["O", 0.8161, 0.1453, 0.5878], ["O", 0.102, 0.3259, 0.8036], ["O", 0.2967, 0.8088, 0.9143], ["Ca", 0.9144, 0.5407, 0.8803]]}, "definitions": "The barrier for holes is the channel's valence edge less the insulator's, and that for electrons is the insulator's conduction edge less the channel's. By our own rule, the glass's valence edge passes over one filled level for every 20 anions, which in oxides usually puts it 0.2 to 0.7 eV under the highest, and with nitrogen can put it further. Its conduction edge passes over up to as many empty levels that are spread over fewer than ten atoms.", "run_times": ["r²SCAN and HSE06 on the channel's crystal (4 atoms): 11 s on 16 vCPUs (Intel Xeon).", "melt, quench and vibrations of the glass with PET-MAD, 6 runs (110 atoms): 1,122 to 1,325 s each on 4 vCPUs (Intel Xeon).", "r²SCAN relaxation of the glass in the DFT code, 6 runs (110 atoms): 124 to 864 s each on 16 vCPUs (AMD EPYC, Intel Xeon).", "levels of the glass in the DFT code, once with HSE06 and twice with dielectric-dependent PBE0, 6 runs (110 atoms): 253 to 514 s each on 16 vCPUs (AMD EPYC, Intel Xeon).", "melt and quench of the insulator on the channel with PET-MAD, 10 runs (287 atoms): 592 to 1,613 s each on 16 vCPUs (AMD EPYC, Intel Xeon).", "r²SCAN relaxation of the stack in the DFT code, 10 runs (377 atoms): 356 to 778 s each on 16 vCPUs (AMD EPYC, Intel Xeon)."]}